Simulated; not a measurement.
{"formula": "LiCdInCl6", "space_group": "P-31c", "property": "orbital make-up of the electronic states", "method": {"name": "r²SCAN, with Löwdin's projections of the states", "program": "our DFT code", "known_error": "In our tests on 61 crystals, our DFT code and VASP agreed within 0.05 eV on a centre and 1 point on a share nine times in ten, but another choice of orbitals often changes a share by 10 to 60% of itself, and typically moves a centre by 0.1 eV, or by 0.3 for an early metal's d and 0.7 for a metal's p."}, "notes": ["Our DFT code projects the states on free atoms' orbitals, made orthogonal by Löwdin's method, and our own script averages over energy, so counts and shares are approximate.", "A shell's centre is the mean energy of the middle 80% of its filled states, over all its element's atoms, and its marks are the means around their 10% and 90% points. Its count includes its share of the bonds, so a formally empty shell has one too.", "In our tests against measurement (in arXiv:1505.05245 and arXiv:2007.11150), r²SCAN put the d states of Zn and Cd 1.6 to 3.2 eV too high.", "Energies are from the valence-band top, and states are counted down to −17 eV. A shell may have gaps between its marks, so its centre is a mean and needn't be a level. Weight in a distant band can pull a mark far out, and the centre too.", "The shares of the highest filled and the lowest empty state are means over any states that are degenerate with them. Those within 0.3 eV can differ, since a flatter band nearby can outweigh that state.", "These states are calculated without spin–orbit coupling, which would split In 5p.", "The remaining notes are on the crystal's structure and ground state.", "The gap of a halide in r²SCAN is typically 25 to 35% too narrow, by our tests."], "caution": "Some of these results are doubtful; see the notes after them.", "structure": {"cell": {"a": 6.396, "c": 11.664}, "sites": [["Li", "2c", "1/3", "2/3", 0.25], ["Cd", "2b", 0, 0, 0], ["In", "2d", "2/3", "1/3", 0.25], ["Cl", "12i", 0.0013, 0.3452, 0.6275]], "relaxed_in": "r²SCAN", "starting_structure": "a calculated one from the Alexandria database"}, "values": {"filled_shells": {"Cd 4d": {"electrons_per_atom": 10.0, "centre_eV": -6.66, "lower_mark_eV": -6.8, "upper_mark_eV": -6.3}, "In 5s": {"electrons_per_atom": 0.8, "centre_eV": -6.06, "lower_mark_eV": -14.2, "upper_mark_eV": -3.7}, "In 5p": {"electrons_per_atom": 1.4, "centre_eV": null, "lower_mark_eV": null, "upper_mark_eV": -1.8}, "Cl 3p": {"electrons_per_atom": 5.6, "centre_eV": -1.35, "lower_mark_eV": -3.3, "upper_mark_eV": -0.2}}, "shares_within_0.3_eV_of_the_valence_band_top_percent": {"Cl 3p": 99}, "shares_within_0.3_eV_of_the_conduction_band_bottom_percent": {"In 5s": 29, "Cl 3p": 20, "the rest": 50}, "shares_of_the_highest_filled_state_percent": {"Cl 3p": 100}, "shares_of_the_lowest_empty_state_percent": {"In 5s": 29, "Cl 3p": 17, "the rest": 55}}, "ground_state": {"method": "r²SCAN", "program": "our DFT code", "energy_above_hull_meV_per_atom": 27, "magnetic_order": "none"}, "notes_on_the_results": {"notes": ["Part of In 5p lies far down, among the s bands, which pull its lower mark down to −13.9 eV, and can pull its centre too, which comes out at −7.21 eV, so neither is given as a value.", "The rest of the states lies in shells that aren't named, such as most elements' outer s, or in no orbital, as between the atoms. At the conduction-band bottom it is so large that the named shells are a poor description. Most metals' empty p shells aren't projected on, so their neighbours' counts and shares take in part of that weight."]}, "run_times": {"this_property": ["Our DFT code, r²SCAN single point with density of states (18 atoms, 75 k-points, 500-point k-mesh for the density of states): 24 s on 16 vCPUs (Intel Xeon)."]}}